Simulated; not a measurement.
{"material": "amorphous Y₂O₃ on Si", "family": "amorphous oxides melted in DFT on cubic channels", "design": {"channel": "Si", "host": "Y", "guest": null, "share": 0.4, "nitrogen": 0}, "what": "band alignment of amorphous Y₂O₃ and Si(001), as the mean of the stacks that pass their tests", "method": "A stack is periodic, with two abrupt interfaces on Si(001), and has no native oxide, interlayer or hydrogen. No fixed charge is added. The insulator has just enough extra anions to take the electrons of the faces' cut bonds. The insulator was first melted and quenched between the faces by the learned potential PET-MAD. It was melted again by Langevin dynamics in r²SCAN (420 eV, Γ point, steps of 3 fs, every mass set to 25 u), for 3.6 ps at 4500 K, and cooled over 8.1 ps. The channel was held as the potential had left it, and its outer three planes were freed below 1100 K. Then r²SCAN relaxed it for up to about eight steps at one k-point, with the channel's inner planes held, and lined up the two sides by the potentials at their atoms. The insulator's edges are medians over 3 cells of the glass alone, which PET-MAD quenched and r²SCAN relaxed. They are from PBE0 with 1/ε∞ of exact exchange, in one snapshot of PET-MAD's zero-point and 300 K vibrations. The channel's edges are HSE06's at r²SCAN's lattice, with the valence edge raised as spin–orbit coupling raises r²SCAN's. The code is our DFT code, but for the channel's lattice and spin–orbit shift and the glass's ε∞, which are VASP's. VASP is version 6.6.1, in our patched build r9 for the channel, and its unpatched build for the permittivity. Stacks and cells of the glass are tested by their structures, with limits of our own, and those that fail are left out of the means. A stack fails if an atom of its insulator ended over 2 Å inside the channel, if no chain of bonds leads through its insulator, if it holds a molecule of N₂, or if it partly crystallised. A cell of the glass fails for either of the last two reasons, and also counts as partly crystallised if neighbouring cations' bond-order vectors q₆ overlap by over 0.5 on average. One with a bond between two anions is also run in r²SCAN on 2×2×2 k-points, and fails unless it has a gap of at least 0.5 eV there. Any that fail several tests are counted under only one. The method's own check against measurements was made without these tests. Here fewer than three stacks passed, which is too few for a mean. The optical permittivity is from r²SCAN in VASP.", "check_against_measurements": {"summary": "This method failed its check, on eight pairs whose measured values were already known, all by internal photoemission in one group. The insulator's conduction edge over the channel's valence edge was 0.46 eV off about its mean miss (root mean square), where 0.35 was asked. The same stacks gave about 0.6 without the DFT melt, and one value for every pair would give 0.22. The edge lay 0.4 eV too low on silicon, on average, with ZrO₂'s 0.9 eV too low, and 0.4 eV too high on Ge and GaAs. Barriers for holes weren't scored. The channel's gap, which the barrier for electrons subtracts, is unchecked, as are the density, the permittivity and the bonds.", "properties": {}}, "caveats": ["The channel's faces keep much of the shape that the potential gave them. In trials, about three quarters of silicon's bonds to the insulator outlasted the DFT melt, and a third of Ge's and GaAs's. A silica-rich glass may melt only in part, as half or more of a silica layer's bonds outlasted it too.", "A stack has a gap if r²SCAN gives it over 0.3 eV at its one k-point. The others are averaged in, and the mean is unsound if they are the majority.", "By our own rule, a cell is partly crystallised if its cations' strongest Bragg peak is over half a perfect crystal's. Glassy ones have 0.15 to 0.4 of it, and some lie between.", "The hybrid's gaps of these glasses can miss those of real films by about 2 eV either way. Silica's is 9.9 eV against a measured 8.9 (Afanas'ev and Stesmans, 2000)."], "percent_of_stacks_with_a_gap": null, "channel_gap_ev": 1.117, "values": {"electron_barrier_ev": null, "hole_barrier_ev": null, "insulator_gap_ev": 5.551, "density_g_cm3": 4.978, "optical_permittivity": 3.784}, "standard_errors_of_sampling": {"electron_barrier_ev": null, "hole_barrier_ev": null, "insulator_gap_ev": 0.144, "density_g_cm3": 0.019, "optical_permittivity": 0.021}, "standard_deviation_between_stacks_ev": null, "with_the_glass_edges_from": {"r2scan": {"electron_barrier_ev": null, "hole_barrier_ev": null}, "hse06": {"electron_barrier_ev": null, "hole_barrier_ev": null}, "dielectric_dependent_pbe0_at_rest": {"electron_barrier_ev": null, "hole_barrier_ev": null}}, "tests_of_the_structures": {"stacks": {"calculated": 10, "passed": 2, "partly_crystallised": 7, "with_an_atom_inside_the_channel": 1}, "cells_of_the_glass": {"calculated": 6, "passed": 3, "partly_crystallised": 3}}, "without_the_dft_melt": {"electron_barrier_ev": null, "hole_barrier_ev": null}, "definitions": "The barrier for holes is the channel's valence edge less the insulator's, and that for electrons is the insulator's conduction edge less the channel's. By our own rule, the glass's valence edge passes over one filled level for every 20 anions, which in oxides usually puts it 0.2 to 0.7 eV under the highest, and with nitrogen can put it further. Its conduction edge passes over up to as many empty levels that are spread over fewer than ten atoms.", "notes_on_the_results": {"why_null": "Values of percent_of_stacks_with_a_gap, electron_barrier_ev, hole_barrier_ev and standard_deviation_between_stacks_ev that aren't known to be sound are left out."}, "run_times": ["r²SCAN and HSE06 on the channel's crystal in our DFT code (8 atoms): 26 s on 16 vCPUs (Intel Xeon).", "melt, quench and vibrations of the glass with PET-MAD, 6 runs (100 atoms): 794 to 1,457 s each on 4 vCPUs (AMD EPYC, Intel Xeon).", "r²SCAN relaxation of the glass in our DFT code, 6 runs (100 atoms): 71 to 793 s each on 16 vCPUs (AMD EPYC, Intel Xeon).", "levels of the glass in our DFT code, once with HSE06 and twice with dielectric-dependent PBE0, 6 runs (100 atoms): 268 to 374 s each on 16 vCPUs (AMD EPYC, Intel Xeon).", "melt and quench of the insulator on the channel with PET-MAD, 10 runs (214 atoms): 526 to 1,783 s each on 16 vCPUs (AMD EPYC, Intel Xeon).", "r²SCAN dynamics of the stack in our DFT code, 390 runs (214 atoms): 381 to 2,705 s each on 16 vCPUs (AMD EPYC, Intel Xeon).", "r²SCAN relaxation of the stack in our DFT code, 20 runs (214 atoms): 92 to 303 s each on 16 vCPUs (AMD EPYC, Intel Xeon)."]}